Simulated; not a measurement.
{"formula": "CaMg3SiN4", "space_group": "I4_1/a", "property": "point defect", "of": {"defect": "Li on Ca's site"}, "method": {"name": "r²SCAN supercell at one k-point, searched from several starting structures in PBEsol, corrected for its size, and set against HSE06's band edges", "program": "VASP 6.6.1, with our DFT code for the band edges and the permittivity, and pydefect 0.10.1 for the correction", "known_error": "Twenty-four acceptors' levels were 0.26 eV from measured ones on average, and mostly too deep, and localised holes were up to 0.8 eV too deep; formation energies were 0.5 eV off for Schottky and Frenkel pairs, nearly all in halides, and a like calculation of neutral oxygen vacancies was 0.8 eV off."}, "notes": ["Charges from +1 to −1 were calculated, in a supercell of 72 atoms whose images lie 10.5 Å apart. There, at one mean-value k-point, away from Γ, VASP relaxed nine defect structures with PBEsol, and then, with r²SCAN, the best at each charge that the defect held. A relaxation stops, often at its first step in the second functional, once it is predicted to gain under 4 meV more in the first or 8 meV in the second, and that gain is counted. One that runs out of steps may have up to 50 meV left. The size correction (after Kumagai and Oba) uses a static permittivity of 12.6 to 15.0 by axis.", "The remaining notes are on the crystal's structure and ground state.", "The gap in r²SCAN is typically 20 to 30% too narrow, by our tests."], "caution": "Some of these results are doubtful; see the notes after them.", "values": {"host_band_gap_eV": 3.7, "stable_charges": [0, -1], "further_charges_may_be_stable": true, "transition_levels": [{"charges": "0/-1", "above_valence_band_eV": 0.7, "below_conduction_band_eV": 3.01, "kind": "hole localised at the defect"}], "formation_energy_with_fermi_level_at_valence_band_top_eV": {"0": 1.98, "-1": 2.68}, "formation_energy_with_fermi_level_in_mid_gap_eV": 0.83, "growth_for_these_energies": {"favours_the_defect": "most", "chemical_potentials_from_elements_at_0_K_eV": {"Li": -0.48, "Ca": -1.56}, "in_equilibrium_with": ["N₂ gas at 1000 K and 1 bar", "solid Mg₃N₂ from the Materials Project", "solid MgSiN₂ from the Materials Project", "solid Li₅SiN₃ from our own calculations"]}, "unpaired_electrons": {"0": 1, "-1": 0}}, "structure": {"origin_choice": 2, "cell": {"a": 11.376, "c": 13.413}, "sites": [["Ca", "16f", 0.2255, 0.0148, 0.4037], ["Mg", "16f", 0.0067, 0.3841, 0.3221], ["Mg", "16f", 0.0155, 0.0886, 0.0605], ["Mg", "16f", 0.0294, 0.094, 0.5612], ["Si", "16f", 0.0399, 0.0693, 0.8032], ["N", "16f", 0.0398, 0.3992, 0.9137], ["N", "16f", 0.0539, 0.4289, 0.699], ["N", "16f", 0.0877, 0.4226, 0.1843], ["N", "16f", 0.0992, 0.42, 0.4537]], "relaxed_in": "r²SCAN", "starting_structure": "a measured one from the Crystallography Open Database"}, "ground_state": {"method": "r²SCAN", "program": "our DFT code", "energy_above_hull_meV_per_atom": 0, "magnetic_order": "none"}, "notes_on_the_results": {"notes": ["Aligned by the mean electrostatic potential, HSE06's valence-band top lies 0.58 eV below r²SCAN's, and its conduction-band bottom 0.02 eV above r²SCAN's, whose gap is 3.10 eV with the supercell's settings. Unless it is said below, a deep level stays put while those edges move, so its depth changes by that edge's shift.", "At the level (0/−1) the hole is localised on a single N (one with 1 Li, 4 Mg and 1 Si neighbours). Its energy is taken from the orbital that it empties, in the distorted cell with that orbital filled, since r²SCAN would spread it out, and moves with the valence-band top from r²SCAN to HSE06. In our tests holes that spread this far over their neighbours came out 0.2 to 0.3 eV too deep in a cell of the usual size. It isn't known whether the defect can turn positive, since no starting structure put a second hole into the first one's distortion.", "At a charge of −1, it has 4 N at 2.30 to 2.53 Å and 3 Mg at 2.79 to 2.90 Å, where Ca had 6 N at 2.53 to 2.91 Å and 3 Mg at 3.06 to 3.08 Å (of which 2 N are now 3.07 to 3.28 Å away), and lies 0.5 Å off the site. At a charge of 0 the defect has the localised hole. 44% of its orbital is on one N, with 22% in all on two more N nearby. The first N's bond to Si, of 1.77 Å, lengthens by 0.01 Å, its 4 bonds to Mg, of 2.05 to 2.48 Å, lengthen by between 0.02 and 0.05 Å, and its bond to Li, of 2.45 Å, lengthens by 0.43 Å.", "The following capture's numbers are only for information, and aren't settled, since the carrier is loosely trapped, and in GaN such a one's emission came out 0.8 eV too low. At a charge of 0 the defect can capture an electron from the conduction-band bottom, which frees 3.01 eV. The atoms then move, by 1.3 amu^½ Å in mass-weighted distance, and give 0.54 eV to phonons, so the emission peaks at 2.46 eV. Of that relaxation, 0.27 eV is the correction for the cell's size, mostly for the ions' polarisation beyond it. The motion and its forces are only those within the cell. By the forces that set off that motion, the phonons' mean energy is 70 meV, and so the Huang–Rhys factor is 7.7. That makes the band 0.46 eV wide at half its height in the cold, and 0.49 eV at 300 K. The two states' parabolas cross 2.8 eV up, which is the classical barrier to capture without light. Any error in HSE06's gap passes into these energies.", "By this method a hole also traps itself in the perfect crystal, by 0.24 eV, so no more than the rest of its depth binds it to the defect.", "N₂ is taken as no richer than at 1000 K and 1 bar, and all else is at 0 K. With the Fermi level less than 1.02 eV below the conduction-band bottom its energy is below zero, so it would form until it had pushed the Fermi level back.", "Only the nearest neighbours are listed, so longer bonds may be left out. HSE06 often makes so wide a gap too narrow, by a few tenths of an eV or, in the widest, by over 2 eV, so levels may lie further from one edge or both than is given, and one just inside the true gap may be missed. The edges' error also passes into the formation energies of charged states, and of those with a shallow or localised carrier."]}, "run_times": {"this_property": ["Our DFT code, r²SCAN single point (72 atoms, 16 k-points): 9 s on 16 vCPUs (AMD EPYC).", "Our DFT code, HSE06 single point with band energies (72 atoms, 2×2×2 k-mesh, bands at 1 k-point): 2.9 min on 32 vCPUs (AMD EPYC).", "Our DFT code, r²SCAN single point with band energies (72 atoms, 3×3×3 k-mesh, bands at 4 k-points): 15 s on 16 vCPUs (AMD EPYC).", "Our DFT code, r²SCAN DFPT Γ-point phonons, permittivity and Born charges with their ground state (72 atoms, 16 k-points, further k-points of its own for the field's response): 6.1 min on 16 vCPUs (AMD EPYC).", "pydefect, finite-size charge corrections, 18 runs: 2 to 3 s each on 4 vCPUs (AMD EPYC), summing to 39 s.", "Its runs, timed or not, include those on the perfect crystal, and any on an element, but not those behind its hull of competing phases."]}}